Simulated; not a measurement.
{"formula": "Li3NpSb2Se6", "space_group": "C2/m", "property": "Mössbauer parameters", "of": {"nucleus": "121Sb"}, "method": {"name": "r²SCAN", "program": "dft", "known_error": "In our tests its isomer shifts missed 16 measured ones by 0.5 mm/s on average, and its quadrupole couplings missed 83 measured ones of various elements, three of them Sb's, by 10% in the median."}, "notes": ["The parameters are for atoms at rest. Velocities are for the γ ray of 37.13 keV. The coupling is eQVzz, for the ground level's tabulated quadrupole moment Q of −543 mb (Stone, IAEA, INDC(NDS)-0833, 2021).", "The hyperfine field rests on the calculated magnetic order, leaves out its orbital and dipolar parts, and isn't given as a value. At Sb in Pd₂MnSb it was 15% too large (Phys. Rev. C 13, OSTI 7362589).", "The isomer shift is against InSb, from the density at the nucleus by a straight line that is fitted to the measured shifts of 16 sites. In our tests that line put InSb itself at +0.47 mm/s, and not at zero. How well it ranks similar crystals hasn't been tested.", "Spin–orbit coupling is left out, which can move the gradients at and beside Np and Sb. In our tests it moved some heavy elements' by next to nothing, and Bi's in Bi₂Se₃ by over half.", "The gradients are those of the magnetic state, whose order, uneven filling of the orbitals or slight distortion can give a site a gradient or an asymmetry that the structure's symmetry forbids.", "The remaining notes are on the crystal's structure and ground state.", "A partly filled 5f shell has several states in r²SCAN, and a calculation can end in one that is up to 0.1 eV per atom above the lowest, with another gap and another ranking of the magnetic orders.", "The ground state's moments on neptunium are the spins alone, without the orbital moments that spin–orbit coupling brings. The real moments on neptunium, and their order, may be quite different, or they may vanish.", "r²SCAN puts the filled 5f levels of neptunium too high and the empty ones too low, so the real gap may be much wider than r²SCAN's.", "With spin–orbit coupling a gap in r²SCAN is usually too narrow, so it needn't be nearer the real one than the gap without.", "r²SCAN can choose the wrong magnetic order, or give one to a crystal that really has none."], "caution": "The crystal's structure or ground state is in some doubt; see the notes after the results.", "structure": {"cell": {"a": 7.095, "b": 12.317, "c": 6.946, "beta": 109.52}, "sites": [["Li", "2a", 0, 0, 0], ["Li", "4g", 0, 0.3197, 0], ["Np", "2d", 0, 0.5, 0.5], ["Sb", "4h", 0, 0.1652, 0.5], ["Se", "4i", 0.2441, 0, 0.7583], ["Se", "8j", 0.2464, 0.1694, 0.2436]], "relaxed_in": "r²SCAN", "starting_structure": "a calculated one from the Alexandria database"}, "values": {"sites": {"Sb": {"isomer_shift_mm_per_s": -8.31, "quadrupole_coupling_mm_per_s": 0.55, "Vzz_1e21_V_per_m2": -1.25, "asymmetry": 0.12, "Vzz_axis": "at 51° to its shortest bond (to Se)", "contact_hyperfine_field_T": null}}}, "ground_state": {"method": "r²SCAN", "program": "dft", "energy_above_hull_meV_per_atom": 16, "magnetic_order": "antiferromagnetic", "kind_of_order_is_decided_in_this_method": false}, "notes_on_the_results": {"notes": ["At Sb the calculation gives a contact hyperfine field of size 1.3 T.", "By Löwdin's projections, Sb's valence shell holds 1.95 s and 2.36 p electrons, of which the p orbital along the axis of Vzz holds 0.79 electrons, and the two across it 0.78 each on average. These counts move charge from anions to cations, so they compare only between sites with like neighbours, and to about 0.03 electron. In our tests an imbalance of under 0.2 electron followed the gradient poorly. In a few test crystals an s electron was worth about −19 mm/s of shift, and a p electron +1.", "The remaining notes are on the crystal's structure and ground state.", "The ground state's band edges weren't searched for again with spin–orbit coupling, so its gap with that may be too wide.", "Its orders lie further apart than couplings of spins could put them, mostly by their fillings of the 5f orbitals, so the order is in doubt."]}, "run_times": {"this_property": ["r²SCAN single point with electric field gradients (24 atoms, 80 k-points, spin-polarised): 2.1 min on 16 vCPUs (Intel Xeon).", "r²SCAN single point (24 atoms, 80 k-points, spin-polarised): 3.6 min on 16 vCPUs (Intel Xeon).", "Together these used 92 vCPU-minutes."]}}